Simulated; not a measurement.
{"formula": "HfOS", "space_group": "P2_13", "property": "point defect", "of": {"defect": "S vacancy"}, "method": {"name": "HSE06 supercell at one k-point, with the atoms held where r²SCAN left them after a search in PBEsol, and corrected for its size", "program": "VASP 6.6.1, with our DFT code for the band gap and the permittivities, and pydefect 0.10.1 for the correction", "known_error": "Seven anion vacancies' levels were 0.5 eV from measured ones on average."}, "notes": ["Charges from +2 to 0 were calculated, in a supercell of 48 atoms whose images lie 9.8 Å apart. There, at one mean-value k-point, away from Γ, VASP relaxed six defect structures with PBEsol, and then, with r²SCAN, the best at each charge that the defect held. A relaxation stops, often at its first step in the second functional, once it is predicted to gain under 4 meV more in the first or 8 meV in the second, and that gain is counted. One that runs out of steps may have up to 50 meV left. The size correction (after Kumagai and Oba) uses a static permittivity of 15.4.", "The remaining notes are on the crystal's structure and ground state.", "The gap in r²SCAN is typically 20 to 30% too narrow, by our tests.", "With spin–orbit coupling a gap in r²SCAN is usually too narrow, so it needn't be nearer the real one than the gap without."], "caution": "Some of these results are doubtful; see the notes after them.", "structure": {"cell": {"a": 5.681}, "sites": [["Hf", "4a", 0.32, 0.32, 0.32], ["O", "4a", 0.9048, 0.9048, 0.9048], ["S", "4a", 0.5812, 0.5812, 0.5812]], "relaxed_in": "r²SCAN", "starting_structure": "a calculated one from the Materials Project"}, "values": {"host_band_gap_eV": 4.01, "stable_charges": [2, 1, 0], "further_charges_may_be_stable": true, "transition_levels": [{"charges": "+2/+1", "above_valence_band_eV": 2.37, "below_conduction_band_eV": 1.64}, {"charges": "+1/0", "above_valence_band_eV": 2.74, "below_conduction_band_eV": 1.27}]}, "ground_state": {"method": "r²SCAN", "program": "our DFT code", "energy_above_hull_meV_per_atom": 0, "magnetic_order": "none"}, "notes_on_the_results": {"notes": ["VASP then ran HSE06 on three of the defect's structures and on the perfect cell, with the atoms held. Those are the states that were stable in r²SCAN or might become so, and the hybrid hasn't tested any other charge. The valence-band top is the perfect cell's highest level, moved by r²SCAN's step from its k-point to the true top, and the gap of 4.0 eV is HSE06's by our DFT code. These values leave out spin–orbit coupling, which narrows the ground state's gap by 0.11 eV.", "As the Fermi level rises through the gap, the defect's charge goes from +2 to +1, then 0. (+2/+1) lies 2.37 eV above the valence-band top and 1.64 eV below the conduction-band bottom. (+1/0) lies 2.74 eV above the valence-band top and 1.27 eV below the conduction-band bottom. No negative state was found to be stable in the gap.", "Counting from the valence-band top, the study from r²SCAN's energies, in the same gap, has (+2/+1) at 2.27 eV; (+1/0) at 2.68 eV.", "At a charge of +2, its 4 nearest Hf (at first 2.57 to 2.71 Å away) move about 0.2 Å outwards, and its 6 nearest O (at first 2.94 to 3.09 Å away) move about 0.15 Å inwards. At a charge of +1, with one unpaired electron and 38% of the atoms' spin on one Hf, its 4 nearest Hf (at first 2.57 to 2.71 Å away) move about 0.1 Å outwards, and its 6 nearest O (at first 2.94 to 3.09 Å away) move about 0.1 Å inwards. At a charge of 0, its 4 nearest Hf (at first 2.57 to 2.71 Å away) move by under 0.05 Å on average, and its 6 nearest O (at first 2.94 to 3.09 Å away) move about 0.05 Å inwards.", "No run was made at a negative charge, since the search stops where PBEsol shows no level of the defect's own for more electrons, so such a state isn't ruled out.", "HSE06 often makes so wide a gap too narrow, by a few tenths of an eV or, in the widest, by over 2 eV, so levels may lie further from one edge or both than is given, and one just inside the true gap may be missed.", "The remaining notes are on the crystal's structure and ground state.", "Learned potentials relaxed some other structures of this formula and put them higher, and DFT didn't calculate them, so one may still be lower."]}, "run_times": {"this_property": ["Our DFT code, r²SCAN single point (12 atoms, 54 k-points): 14 s on 4 vCPUs (Intel Xeon).", "Our DFT code, HSE06 single point with band energies (12 atoms, 32 k-points, bands at 2 k-points): 25 s on 16 vCPUs (AMD EPYC).", "Our DFT code, r²SCAN single point with band energies (12 atoms, 5×5×5 k-mesh, bands at 4 k-points): 9 s on 4 vCPUs (AMD EPYC).", "Our DFT code, r²SCAN DFPT Γ-point phonons, permittivity and Born charges with their ground state (12 atoms, 54 k-points, further k-points of its own for the field's response): 19 s on 16 vCPUs (AMD EPYC).", "pydefect, finite-size charge corrections, 8 runs: 2 to 3 s each on 4 vCPUs, summing to 20 s.", "Its runs, timed or not, include those on the perfect crystal, and the semilocal search for the defect's structures."]}}